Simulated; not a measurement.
{"formula": "Y5CTe4", "space_group": "I4", "property": "orbital make-up of the electronic states", "method": {"name": "r²SCAN+rVV10, with Löwdin's projections of the states", "program": "our DFT code", "known_error": "In our tests on 61 crystals, our DFT code and VASP agreed within 0.05 eV on a centre and 1 point on a share nine times in ten, but another choice of orbitals often changes a share by 10 to 60% of itself, and typically moves a centre by 0.1 eV, or by 0.3 for an early metal's d and 0.7 for a metal's p."}, "notes": ["Our DFT code projects the states on free atoms' orbitals, made orthogonal by Löwdin's method, and our own script averages over energy, so counts and shares are approximate.", "A shell's centre is the mean energy of the middle 80% of its filled states, over all its element's atoms, and its marks are the means around their 10% and 90% points. Its count includes its share of the bonds, so a formally empty shell has one too.", "Energies are from the Fermi level, and states are counted down to −17 eV. A shell may have gaps between its marks, so its centre is a mean and needn't be a level. Weight in a distant band can pull a mark far out, and the centre too.", "Densities of states are of both spins, and are converged to about 5%, except beside narrow peaks and in dips. Those at the Fermi level are averaged over about 0.1 eV, so beside a steep edge they take in its tail.", "The rest of the states lies in shells that aren't named, such as most elements' outer s, or in no orbital, as between the atoms. Most metals' empty p shells aren't projected on, so their neighbours' counts and shares take in part of that weight.", "The d shell of Y is wide enough to take in part of the neighbours' states, so its weight in the filled states and at the Fermi level can be too high.", "These states are calculated without spin–orbit coupling, which would split Te 5p."], "values": {"filled_shells": {"Y 4d": {"electrons_per_atom": 2.1, "centre_eV": null, "lower_mark_eV": null, "upper_mark_eV": -0.3}, "C 2p": {"electrons_per_atom": 3.3, "centre_eV": -2.53, "lower_mark_eV": -3.1, "upper_mark_eV": -2.3}, "Te 5s": {"electrons_per_atom": 1.6, "centre_eV": -12.62, "lower_mark_eV": -13.1, "upper_mark_eV": -11.9}, "Te 5p": {"electrons_per_atom": 4.5, "centre_eV": -4.26, "lower_mark_eV": null, "upper_mark_eV": -2.9}}, "states_at_the_fermi_level_per_eV_per_atom": 0.6, "mean_states_per_eV_per_atom_in_ranges_from_the_fermi_level": {"−1.5 to 0 eV": 0.2, "−0.3 to 0 eV": 0.48, "0 to 0.3 eV": 0.53, "0 to 1.5 eV": 0.67}, "shares_at_the_fermi_level_percent": {"Y 4d": 88, "Te 5p": 5, "C 2p": 1, "Te 5s": 1, "the rest": 5}, "states_at_the_fermi_level_per_eV_per_atom_of_its_element": {"Y 4d": 1.06, "C 2p": 0.074, "Te 5s": 0.011, "Te 5p": 0.078}}, "structure": {"cell": {"a": 9.431, "c": 5.989}, "sites": [["Y", "2a", 0, 0, 0], ["Y", "8c", 0.0901, 0.2454, 0.4601], ["C", "2a", 0, 0, 0.4366], ["Te", "8c", 0.0868, 0.3094, 0.9612]], "relaxed_in": "r²SCAN+rVV10", "starting_structure": "a calculated one from the Alexandria database"}, "ground_state": {"method": "r²SCAN+rVV10", "program": "our DFT code", "energy_above_hull_meV_per_atom": 40, "magnetic_order": "none"}, "notes_on_the_results": {"notes": ["Part of Y 4d lies far down, among the s bands, which pull its lower mark down to −9.2 eV, and can pull its centre too, which comes out at −3.30 eV, so neither is given as a value.", "Part of Te 5p lies far down, among the s bands, which pull its lower mark down to −5.6 eV, so that isn't given as a value.", "Within 1.5 eV of the Fermi level the density of states, per eV and atom and averaged over about 0.1 eV, is highest (1.12) at the upper end of that range. Unaveraged, it is under 0.002, as in a gap or a very light band, from about −2.07 to −1.22 eV."]}, "run_times": {"this_property": ["Our DFT code, r²SCAN+rVV10 single point with density of states (10 atoms, 7×7×7 k-mesh, 13×13×13 k-mesh for the density of states): 92 s on 16 vCPUs (AMD EPYC)."]}}